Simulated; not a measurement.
{"formula": "Na2AgInBr6", "space_group": "R3", "property": "refractive index and optical absorption", "method": {"name": "r²SCAN+rVV10 by independent particles, moved to HSE06's gap, without excitons, local fields, phonons or spin–orbit coupling", "program": "dft", "known_error": "In our tests on 54 crystals with direct gaps over 1.2 eV, it missed the refractive index measured below the gap by 3% on average, while Abbe numbers were about a quarter too high, and absorption near the edge was often only half the measured."}, "notes": ["The onsets share the error of HSE06's gap. In our tests on 80 compounds of Cu or Ag, HSE06 missed the measured gap by 0.35 eV on average, and was usually too narrow.", "The remaining notes are on the crystal's structure and ground state.", "r²SCAN+rVV10 puts Cu's and Ag's filled d levels too high, so such a compound's gap is typically 1 to 2 eV too narrow, and can close."], "values": {"refractive_index_at_long_wavelengths": 1.95, "electronic_permittivity": 3.82, "refractive_index_at_589_nm": 2.04, "refractive_index_at_589_nm_by_polarisation": {"across c": 2.03, "along c": 2.06}, "birefringence_at_long_wavelengths": 0.013, "birefringence_at_589_nm": 0.023, "abbe_number": null, "onset_of_direct_absorption_at_1_per_μm_eV": 2.99, "onset_above_band_gap_eV": 0.39, "onset_of_direct_absorption_at_10_per_μm_eV": 3.52, "direct_absorption_at_589_nm_per_μm": 0, "efficiency_of_an_ideal_solar_cell_0.5_μm_thick_by_direct_absorption_percent": 5.2}, "structure": {"cell": {"a": 7.16, "c": 19.015}, "sites": [["Na", "3a", 0, 0, 0], ["Na", "3a", 0, 0, 0.4907], ["Ag", "3a", 0, 0, 0.1964], ["In", "3a", 0, 0, 0.688], ["Br", "9b", 0.0037, 0.3745, 0.4323], ["Br", "9b", 0.0403, 0.6825, 0.2674]], "relaxed_in": "r²SCAN+rVV10", "starting_structure": "a calculated one from the Alexandria database"}, "ground_state": {"method": "r²SCAN+rVV10", "program": "dft", "energy_above_hull_meV_per_atom": 23, "magnetic_order": "none"}, "notes_on_the_results": {"notes": ["Every transition is moved up by 0.72 eV, which makes the least direct gap 2.62 eV, as in HSE06. That is also its band gap, to within 0.02 eV.", "The transition across r²SCAN+rVV10's least direct gap, at Γ, is weak: its Kane energy 2|p|²/m is 0.02 eV, as a mean over polarisations (0.03 across c and 0.00 along c). That is summed over the 2 transitions within about 0.03 eV of the lowest. The first transition at that point whose mean Kane energy is 1 eV or more lies 0.76 eV higher.", "Direct absorption that is under 1 per μm, but can still matter in a thick piece, begins at the least direct gap of 2.62 eV.", "The polarisations' onsets lie close together: their spread, from where one reaches 1 per μm to where all do, is 0.03 eV.", "Up to 10 eV, the mean ε₂, smoothed by 0.1 eV, has peaks of 3.1 at 3.8 eV and 5.1 at 6.9 eV.", "The mean index rises by 0.0842 from 656 to 486 nm, for an Abbe number of 12.4, which doesn't count, since the crystal absorbs at or near those wavelengths.", "Sunlight (AM1.5G) offers 5.0 mA/cm² above the band gap of 2.60 eV, of which a film 500 nm thick on a mirror, with no reflection at its front, absorbs 2.5. With only the radiative loss of a perfect absorber with that gap, a film's efficiency would be 5.2%."]}, "run_times": {"this_property": ["HSE06 single point with band energies (10 atoms, 50 k-points, bands at 3 k-points): 28 s on 16 vCPUs (AMD EPYC).", "r²SCAN+rVV10 single point with independent-particle optics (10 atoms, 4×4×4 k-mesh, 97 bands, k·p interpolation between the k-points): 67 s on 4 vCPUs (Intel Xeon).", "r²SCAN+rVV10 single point with independent-particle optics (10 atoms, 4×4×4 k-mesh, 1 k-point for the optics, 19 empty bands): 68 s on 4 vCPUs (Intel Xeon).", "Together these used 16 vCPU-minutes."]}}